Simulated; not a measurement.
{"step": "HCOOH* → CHOH* + O*", "covered_by": "hfac*, 2 in the cell, or 1.3 a nm²", "abbreviations": {"hfac": "hexafluoroacetylacetonate, C5HO2F6"}, "face": "Rh(111)", "about": "Part of a network of reactions for the thermal atomic layer deposition of Rh on itself. The slab was cut from the crystal at rev-vdW-DF2's lattice (a = 3.811 Å), and is 6.6 Å thick, with its lowest 50% of atoms held. In rev-vdW-DF2's tests of this slab with Cl, CO and an adatom, a finer k-mesh than the energies' moved an energy of adsorption by up to 0.01 eV (0.6%), a wider cell (where the site was the same) by 0.04 eV (2.1%), and more held layers by 0.06 eV (3.0%), where the percentages are of those energies' mean size. The clean slab has no moment in rev-vdW-DF2, but r²SCAN+rVV10 has a magnetic state that is 3 meV an atom lower, which isn't used.", "method": "Plane-wave PAW DFT in our DFT code. rev-vdW-DF2 made the structures and vibrations, from starts that learned potentials proposed, and r²SCAN+rVV10, optB88-vdW and RPBE are single points on those structures. optB88-vdW is close kin to rev-vdW-DF2, so their agreement shows little. RPBE has no dispersion, so it binds large fragments too weakly, to the slab and to each other. A star marks what is adsorbed. Energies are electronic, with no zero-point energy unless they say so. PET-MAD ran with D3 dispersion. The slab is Rh100, with its lowest 50 atoms held, in a cell of 1.57 nm² by 25 Å, with a dipole correction. Its k-mesh is 2×2 shifted for structures and 3×3 for energies, which are extrapolated from a Gaussian smearing of 0.2 eV. Each energy had a search for lower electronic states. rev-vdW-DF2's also tested for a magnet, and the other methods have spin only where it found one. In a bond or a structure the slab's atoms are marked (s) and the layer's (l), and z is from the slab's highest atom under the layer alone. Atoms count as bonded within 1.22 times the sum of their covalent radii plus 0.1 Å, and hollows of different stacking aren't told apart. Wavenumbers are with the slab held still, so by the reduced mass the stretch of a bond to one of its atoms is too low, by up to about half where that atom is much the lighter. The layer is held still too, so the stretch of a heavy atom's bond to one of its light atoms can be several times too low. The layer's copies are spectators, and whatever the equation names is added to them. Every structure has that same count, which stay whole on the slab but are arranged anew, and its energy is taken against the layer alone, as its own search arranged it, which needn't be the lowest way. What is added can squeeze the spectators into the rest of a small cell, which can cost more than on a wide face at this coverage. Only a metal atom that is added, bare or in a complex, may bond to spectators, and not if one of its ligands is their like. Any other bond to one counts as another species, and so as another step. Whether such a layer would form, or last at a process's temperature, isn't tested here. Each reactant and product is at its lowest found, in a cell of its own with the whole layer.", "the_layer_alone_in_rev-vdW-DF2": {"copies_by_their_bonds": {"C to 1 Rh (×3); O to 1 Rh; O to 2 Rh": 2}}, "search": "The learned potential PET-MAD began 18 scans and 40 guesses with the bonds half made, tried tops in 64 further arrangements of the spectators, and refined the lowest. DFT tried 3 of its lowest paths, and a lower one may exist. Moves between sites, of the spectators too, are taken to be faster than the step.", "known_errors": ["Against 15 barriers of small molecules on Ru, Rh, Ir and NiAl, derived from measurements (three are those of functionals that match molecular beams, one of them RPBE), the mean absolute error was 0.41 eV (46% of the mean size) in rev-vdW-DF2, 0.50 (55%) in r²SCAN+rVV10, 0.35 (39%) in optB88-vdW and 0.16 (18%) in RPBE. On average rev-vdW-DF2 put the 7 from the gas 0.56 eV (77%) too low, the 5 splittings on the surface 0.29 eV (31%) too low and the 3 recombinations 0.28 eV (22%) too high. In rev-vdW-DF2, 29 differences between them of over 0.2 eV (0.87 on average) were 58% off, and 86% had the right sign. So rev-vdW-DF2 missed our pass mark (0.2 eV and 25%, with differences under 50% off and 85% right in sign). RPBE met it. Trends between faces are barely tested. No measured case had a halogen, a precursor or a large ligand, or was on Mo or a silicide.", "That check is of clean faces. Among spectators only two values were checked, water's binding among O on Ru and CO's barrier to burning among O on Rh (with 0.44 of a layer, against the measured 0.5), and the mean absolute error was 0.18 eV (20% of the mean size) in rev-vdW-DF2, 0.33 (37%) in r²SCAN+rVV10, 0.18 (21%) in optB88-vdW and 0.27 (30%) in RPBE. These are too few for a pass.", "A lower arrangement may exist. A fragment that is no step's reactant has seldom had such a start.", "Of 161 random states and tops on covered faces, a search twice as long from another seed found one lower by over 0.1 eV for 29 (18%), by 1.12 eV at most, and only a higher one for 25. It found one for 1 of the 2 that had none.", "In 14 random cases with no spin in the narrower cells, VASP's r²SCAN+rVV10 gave the saddles' heights over their two ends within 0.008 eV of this program's on average (1.0% of their mean size), and 0.04 eV at worst."], "outcome": "The top is a saddle that was converged on DFT's forces, with a negative curvature along its mode. DFT relaxations from its two sides gave the structures before and after it. Those could stop at 0.05 eV/Å, so either may be a shelf and no true minimum.", "top_above_the_reactants_eV": {"covered": {"rev-vdW-DF2": 1.04, "r²SCAN+rVV10": 1.09, "optB88-vdW": 1.06, "RPBE": 1.26, "range": "0.22 eV, 20% of their mean size (0.05 eV without RPBE)"}}, "top_above_the_free_molecule_eV": {"covered": {"rev-vdW-DF2": 0.16, "r²SCAN+rVV10": -0.03, "optB88-vdW": 0.1, "RPBE": 1.22, "range": "1.25 eV, 331% of their mean size (0.19 eV without RPBE)", "signs": "too near zero to tell"}, "clean": {"rev-vdW-DF2": 0.29, "r²SCAN+rVV10": 0.11, "optB88-vdW": 0.27, "RPBE": 1.21}}, "top_above_the_products_eV": {"covered": {"rev-vdW-DF2": 0.88, "r²SCAN+rVV10": 0.99, "optB88-vdW": 0.83, "RPBE": 0.7, "range": "0.29 eV, 34% of their mean size (0.16 eV without RPBE)"}, "clean": {"rev-vdW-DF2": 0.84, "r²SCAN+rVV10": 0.92, "optB88-vdW": 0.81, "RPBE": 0.82}}, "reaction_energy_eV": {"covered": {"rev-vdW-DF2": 0.16, "r²SCAN+rVV10": 0.1, "optB88-vdW": 0.23, "RPBE": 0.55, "range": "0.45 eV, 173% of their mean size (0.13 eV without RPBE)", "signs": "agree"}}, "rise_of_the_top_from_the_clean_face_eV": {"rev-vdW-DF2": -0.14, "r²SCAN+rVV10": -0.14, "optB88-vdW": -0.17, "RPBE": 0.01, "range": "0.18 eV, 157% of their mean size (0.03 eV without RPBE)", "signs": "too near zero to tell"}, "rates": {"about": "By transition-state theory, at kT/h over the highest in free energy of the top and the two sides, with no tunnelling, diffusion or count of equivalent paths. Where two fragments meet, a constant is per site, and is to be multiplied by both coverages. The adsorbate's atoms vibrate harmonically on a rigid slab, with imaginary modes and those under 50 cm⁻¹ raised to that, which understates the entropy of what is loosely bound. They leave out the layer's own vibrations and the entropy of its arrangements.", "°C": [200, 300, 400], "forward": {"rev-vdW-DF2_zero_point_change_to_the_top_eV": -0.05, "rev-vdW-DF2_prefactor_over_the_top_at_300_°C_per_s": "1.3e+12", "log10_rate_constant_per_s": {"rev-vdW-DF2": [1.6, 3.5, 4.8], "r²SCAN+rVV10": [1.0, 3.0, 4.4], "optB88-vdW": [1.4, 3.3, 4.6], "RPBE": [-0.7, 1.5, 3.1], "range": [2.3, 2.0, 1.7], "range_without_RPBE": [0.6, 0.5, 0.4]}}, "backward": {"rev-vdW-DF2_zero_point_change_to_the_top_eV": 0.01, "rev-vdW-DF2_prefactor_over_the_top_at_300_°C_per_s": "1.9e+13", "log10_rate_constant_per_s": {"rev-vdW-DF2": [3.8, 5.5, 6.7], "r²SCAN+rVV10": [2.6, 4.5, 5.8], "optB88-vdW": [4.3, 5.9, 7.0], "RPBE": [5.7, 7.1, 8.0], "range": [3.1, 2.6, 2.2], "range_without_RPBE": [1.7, 1.4, 1.2]}}, "from_the_gas": {"about": "Of an ideal gas that is trapped at every collision, and then either leaves or takes this step, on 15 sites a nm². It assumes a free way to where the path begins, which may be a ready hole in the layer, so the real chance may be orders of magnitude lower.", "collisions_per_site_and_s_at_10_Pa": [12000.0, 11000.0, 10000.0], "log10_chance_per_collision_if_the_way_in_is_free": {"rev-vdW-DF2": [-6.5, -6.1, -5.8], "r²SCAN+rVV10": [-4.5, -4.4, -4.4], "optB88-vdW": [-5.9, -5.6, -5.4], "RPBE": [-17.8, -15.4, -13.8], "range": [13.3, 11.0, 9.4], "range_without_RPBE": [2.0, 1.7, 1.4]}}}, "in_rev-vdW-DF2": {"apart": {"HCOOH*": "O to 1 Rh", "CHOH*": "C to 2 Rh; O to 1 Rh", "O*": "O to 3 Rh"}, "along_the_path": {"before": {"eV_against_the_top_on_the_structures_mesh": -0.72, "parting_O1–C2_Å": 1.35, "bonded": "O to 2 Rh; C to 1 Rh"}, "top": {"eV_against_the_top_on_the_structures_mesh": 0.0, "parting_O1–C2_Å": 1.99, "bonded": "O to 2 Rh; C to 1 Rh"}, "after": {"eV_against_the_top_on_the_structures_mesh": -0.72, "parting_O1–C2_Å": 3.08, "bonded": "O to 3 Rh; C to 1 Rh"}}, "at_the_top": {"bonds_to_the_slab_Å": {"O1–Rh(s)": [1.99, 2.01], "C2–Rh(s)": [1.98]}, "own_bonds_Å": {"C2–H3": 1.1, "C2–O4": 1.31, "O4–H5": 0.99}, "bader_charge_e": -0.44, "bader_charges_e": {"O1": -0.73, "C2": 0.68, "H3": 0.1, "O4": -1.09, "H5": 0.6}, "work_function_eV": {"the_layer_alone": 5.93, "with_it": 5.9}, "wavenumbers_cm-1": "400i 111 136 255 294 373 493 511 631 947 1171 1274 1338 2994 3270", "to_the_nearest_spectators_Å": ["H5–O(l) 1.91", "C2–F(l) 3.20"], "structure_Å": "O1 0.00 0.00 1.27; C2 1.62 -1.02 1.82; H3 2.05 -0.16 2.35; O4 1.16 -1.90 2.68; H5 0.73 -2.69 2.25; Rh(s) -0.51 -1.24 -0.22; Rh(s) 0.84 1.05 -0.19; Rh(s) 2.18 -1.31 -0.06; O(l) -0.57 -3.88 1.51; F(l) 4.72 -1.23 2.61"}}, "notes": ["Some of the clean face's values are from a cell of another width."], "doubts": ["The barrier to getting through the layer from the gas has no estimate here, and may be what limits this step."], "run_times": ["a search for a fragment's layers with the learned potential PET-MAD (184 atoms): 4,902 s on 16 vCPUs (AMD EPYC).", "anneals by molecular dynamics, and relaxations with a learned potential, and not DFT (128 atoms): 99 s on one shared H100.", "relaxations with a learned potential, and not DFT (128 atoms): 2 s on one shared H100.", "rev-vdW-DF2 relaxation of a slab in our DFT code, 4 runs (128 atoms): 282 to 428 s each on 16 vCPUs (AMD EPYC).", "rev-vdW-DF2 single point on a slab in our DFT code, with a search for lower electronic states, 4 runs (128 to 133 atoms): 104 to 4,075 s each on 16 vCPUs (AMD EPYC, Intel Xeon).", "a search for a fragment's poses with the learned potential PET-MAD (105 atoms): 525 s on 16 vCPUs (AMD EPYC).", "a search for a step's saddles with the learned potential PET-MAD, 2 runs (105 to 133 atoms): 1,699 to 1,933 s each on 16 vCPUs (AMD EPYC, Intel Xeon).", "a search for a fragment's poses among spectators with the learned potential PET-MAD (133 atoms): 604 s on 16 vCPUs (AMD EPYC).", "rev-vdW-DF2 search for a saddle and its ends in our DFT code, with the learned potential PET-MAD choosing the steps (133 atoms): 1,570 s on 16 vCPUs (AMD EPYC).", "r²SCAN+rVV10 single point on a slab in our DFT code, with a search for lower electronic states, 2 runs (128 to 133 atoms): 519 to 762 s each on 16 vCPUs (AMD EPYC, Intel Xeon).", "optB88-vdW single point on a slab in our DFT code, with a search for lower electronic states, 2 runs (128 to 133 atoms): 141 to 548 s each on 16 vCPUs (AMD EPYC, Intel Xeon).", "RPBE single point on a slab in our DFT code, with a search for lower electronic states, 2 runs (128 to 133 atoms): 91 to 106 s each on 16 vCPUs (AMD EPYC).", "rev-vdW-DF2 force constants of an adsorbate by finite differences in our DFT code (133 atoms): 1,302 s on 16 vCPUs (Intel Xeon)."]}